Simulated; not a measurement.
{"material": "P2₁/c HfO₂(11-1) on Fm-3m ZrN(100)", "what": "A dielectric film's permittivity, and the inverse capacitance of its ideal interface, calculated in r²SCAN+rVV10", "check_against_measurements": "The interface capacitance from this method failed its check against measurements, so it is only an ideal, abrupt interface's and shouldn't be taken for a real device's. On six measured capacitors it did worse than guessing, being about 60 m²/F too low for two of amorphous Al₂O₃, for which sapphire stood in, and from 7 too low to 9 too high for the others. The permittivities were far better than guessing, but also missed the bars that were set beforehand: the static one through a few crystals with soft modes, and the electronic one narrowly.", "cell": {"method": "Both lattices are from r²SCAN+rVV10 in VASP, and the electrode is strained to fit the film. This is the pair's smallest fit, whose faces needn't be those that would grow. The learned potential PET-MAD, with D3's dispersion, relaxed 32 placings and chose the endings and how the two lie. r²SCAN+rVV10 in our DFT code then relaxed the stack to 0.01 eV/Å, within any symmetry that it nearly had, and with the electrode's last 3 Å held where that potential left it. The DFT runs have no spin. It wasn't searched for unstable modes, and nothing tests whether the two would react.", "film": {"bulk_lattice_lengths_A": [5.093, 5.17, 5.267], "atoms": 84, "thickness_between_outer_atoms_A": 21.2, "plane_at_the_interface_before_relaxing": "2 O"}, "electrode": {"bulk_lattice_lengths_A": [4.58, 4.58, 4.58], "atoms": 40, "thickness_between_outer_atoms_A": 9.3, "plane_at_the_interface_before_relaxing": "4 Zr and 4 N", "strain_in_the_plane": "+3.8% and +0.1%"}, "shortest_distance_across": "2.10 Å, from the electrode's Zr to the film's O"}, "definitions": "The permittivity is along the film's normal. For a film of thickness t, 1/C per area is t/(ε ε₀) plus this one interface's inverse capacitance, and a capacitor's other interface adds its own. t counts from where the film would begin if all its atoms had the density of its middle, and each Å by which that plane is moved into the film adds 11.29/ε m²/F. A negative value only means that the film acts thinner than t. The added oxide thickness is the same quantity in Å of SiO₂. The electrode's imperfect screening is included. A small part of that, the Fermi level's rise within its bands, was worked out from its levels outside the program. Here t counts from 1.26 Å above the electrode's highest atom. Our DFT code's own output counts t from the input's dielectric_boundary, midway between the two sides, and lacks that small part, so it prints another value.", "with_relaxed_ions": {"method": "r²SCAN+rVV10, on 5×4 k-points with 0.15 eV of Gaussian smearing. A charged sheet over the film draws in 3×10¹² electrons per cm², and the values come from a straight line through the potential's change in the film. The ions relax in its field, at 0 K, with the film free along its normal and in shear but clamped in its plane. Constant forces cancel those that the first relaxation left.", "program": "Our DFT code (PAW, 500 eV)", "known_error": "The permittivity was a median of 4% from measurements at room temperature, on 39 crystals, but four of the five measured above 30 came out 18 to 110% too high. The inverse capacitance failed its check, and in trials on about 40 stacks a thicker film, a tighter relaxation or an electrode's finer k-mesh moved it by up to 0.8 m²/F, but for one that then fell into another structure.", "errors_from_the_lines_bend_and_any_leak_alone": {"permittivity": 0.05, "inverse_capacitance_m2_per_F": 0.02}, "static_permittivity": 16.8, "inverse_interface_capacitance_m2_per_F": 0.0, "added_oxide_thickness_A": 0.0}, "with_frozen_ions": {"method": "r²SCAN+rVV10, on 5×4 k-points with 0.15 eV of Gaussian smearing. A charged sheet over the film draws in 3×10¹² electrons per cm², and the values come from a straight line through the potential's change in the film. The ions are frozen.", "program": "Our DFT code (PAW, 500 eV)", "known_error": "The permittivity was 5% too high on average, against 36 measured crystals. This inverse capacitance wasn't compared with measurements. A k-mesh twice as fine moved it by up to 0.3 m²/F on ten electrodes. VASP repeated it within 0.5 on five of the six stacks that had a value in both codes.", "warnings": ["Some of these results are doubtful; see the notes after them."], "errors_from_the_lines_bend_and_any_leak_alone": {"permittivity": 0.01, "inverse_capacitance_m2_per_F": 0.09}, "electronic_permittivity": 4.52, "inverse_interface_capacitance_m2_per_F": -1.0, "added_oxide_thickness_A": -0.4, "notes_on_the_results": {"warnings": ["The gate stack's results may be far off because 1.6% of the carriers leaked into the film. Try fewer carriers or a smaller smearing width. If the film atoms closest to the channel are conducting, move dielectric_boundary past them."]}}, "bulk_crystal": {"method": "The dielectric response of the film's bulk crystal in r²SCAN+rVV10, along the film's normal, at 0 K and in a fixed cell", "program": "our DFT code", "known_error": "Against measurements, the electronic value was 5% too high on average (41 crystals). The static one was a median of 5% off (43), but up to 60% too high where a mode is soft, and over three times too high in rutile.", "pressure_at_this_lattice_GPa": 0.5, "static_permittivity": 16.7, "electronic_permittivity": 4.52}, "structure": {"about": "As relaxed above. The first 84 atoms are the film's.", "cell_in_the_plane_A": [[6.701, 0.0], [3.217, 6.506]], "symbols": "O O O Hf O Hf Hf O Hf O O O O O O Hf O Hf Hf O Hf O O O O O O Hf O Hf Hf O Hf O O O O O O Hf O Hf Hf O Hf O O O O O O Hf O Hf Hf O Hf O O O O O O Hf O Hf Hf O Hf O O O O O O Hf O Hf Hf O Hf O O O Zr N Zr N Zr N Zr N Zr N Zr N Zr N Zr N Zr N Zr N Zr N Zr N Zr N Zr N Zr N Zr N Zr N Zr N Zr N Zr N", "positions_A": "7.61 4.53 38.27; 4.65 3.68 37.84; 6.13 0.34 37.72; 2.66 4.62 37.38; 2.51 2.51 37.37; 4.50 1.74 37.11; 1.20 1.03 36.83; 3.13 0.15 37.10; 6.26 4.60 36.85; 6.45 2.47 36.33; 4.26 5.55 36.12; 8.19 4.71 35.78; 4.25 2.03 35.16; 1.49 1.31 34.78; 6.00 4.39 34.55; 6.21 2.23 34.23; 6.02 0.19 34.10; 4.49 5.76 34.00; 7.94 5.14 33.80; 3.19 4.23 33.66; 2.98 2.22 33.53; 3.23 0.04 33.24; 7.72 3.11 33.02; 4.91 2.34 32.66; 4.28 6.21 31.99; 8.19 5.40 31.62; 2.75 1.99 31.40; 6.21 6.31 31.10; 6.02 4.29 30.97; 7.96 3.40 30.83; 4.72 2.73 30.66; 6.66 1.85 30.53; 9.69 6.33 30.41; 3.23 4.14 30.09; 4.49 0.73 29.89; 4.92 6.43 29.51; 7.76 3.81 28.84; 4.97 3.01 28.47; 9.45 6.11 28.26; 3.00 3.92 27.95; 2.80 1.90 27.82; 4.74 1.01 27.69; 1.51 0.34 27.52; 6.66 5.96 27.40; 6.47 3.94 27.26; 6.72 1.75 26.94; 4.49 4.84 26.74; 8.41 4.06 26.37; 4.55 1.39 25.70; 1.76 0.60 25.32; 6.24 3.71 25.12; 6.48 1.52 24.80; 9.51 6.01 24.61; 4.75 5.11 24.55; 8.22 4.43 24.37; 3.44 3.55 24.29; 3.25 1.54 24.11; 6.73 5.85 23.78; 1.28 2.44 23.59; 5.18 1.72 23.24; 4.58 5.39 22.54; 8.45 4.68 22.16; 3.03 1.28 21.98; 6.49 5.60 21.66; 6.32 3.60 21.35; 1.53 2.67 21.35; 5.00 2.03 21.23; 6.90 1.11 21.25; 3.28 5.61 20.99; 3.50 3.43 20.65; 4.77 0.01 20.44; 5.19 5.93 20.08; 8.11 2.71 19.32; 5.16 2.17 19.06; 3.07 5.32 18.90; 3.33 3.12 18.50; 3.09 1.12 17.76; 4.99 0.18 18.35; 4.97 6.01 18.07; 6.90 5.15 18.20; 6.88 3.09 17.62; 6.71 0.93 17.43; 4.91 4.06 17.33; 2.07 3.70 17.08; 5.55 4.34 6.18; 7.20 5.97 6.00; 7.19 5.97 8.35; 2.27 1.09 8.32; 5.56 4.34 10.59; 7.19 5.97 10.62; 7.19 5.97 12.90; 5.53 4.34 12.85; 5.41 4.38 15.07; 7.22 6.00 15.21; 2.20 4.34 6.18; 3.85 5.97 6.00; 3.84 5.97 8.35; 5.62 1.09 8.32; 2.18 4.35 10.60; 3.85 5.96 10.62; 3.84 5.99 12.89; 2.21 4.34 12.86; 8.84 4.39 15.10; 3.85 5.95 15.17; 5.62 1.09 6.18; 7.27 2.71 6.00; 7.26 2.71 8.35; 5.55 4.34 8.32; 5.64 1.09 10.59; 7.27 2.71 10.64; 7.26 2.73 12.92; 5.61 1.10 12.87; 5.73 1.02 15.10; 7.10 2.78 15.32; 2.27 1.09 6.18; 3.92 2.71 6.00; 3.91 2.71 8.35; 2.20 4.34 8.32; 2.27 1.09 10.60; 3.90 2.72 10.61; 3.92 2.70 12.86; 2.28 1.10 12.90; 2.40 1.08 15.11; 3.90 2.70 15.03"}, "run_times": ["structure search with the learned potential PET-MAD and D3 (124 atoms): 163 s on 16 vCPUs (Intel Xeon).", "r²SCAN+rVV10 relaxation of the stack in our DFT code (124 atoms): 2,221 s on 16 vCPUs (Intel Xeon).", "r²SCAN+rVV10 gating of the stack with frozen ions in our DFT code (124 atoms): 653 s on 32 vCPUs (AMD EPYC).", "r²SCAN+rVV10 gating of the stack with relaxed ions in our DFT code (124 atoms): 1,331 s on 60 vCPUs (AMD EPYC).", "r²SCAN+rVV10 dielectric response of the bulk crystal in our DFT code (12 atoms): 84 s on 16 vCPUs (AMD EPYC)."]}